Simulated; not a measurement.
{"formula": "BaTiNb2O8", "space_group": "C2/m", "property": "spin–orbit splittings at the band edges", "method": {"name": "r²SCAN with spin–orbit coupling", "program": "dft", "known_error": "In our tests on 11 semiconductors with no atom heavier than tellurium, r²SCAN's split-off energies were typically 5% under the measured ones (in Carrier and Wei, arXiv:cond-mat/0403409), while its gaps are usually too narrow, and its spin splittings have had only one test against measurement (Sakano et al., arXiv:1205.3005)."}, "notes": ["The bands, and so the gap, were made self-consistent with spin–orbit coupling, with no atom moved.", "The crystal has an inversion, which with time reversal keeps every level twofold, so no band's spins are split.", "Coordinates of k are in the reciprocal axes of the conventional cell.", "The remaining notes are on the crystal's structure and ground state.", "In a wide-gap oxide of Ti, V, Nb, Ta, Mo or W, the gap in r²SCAN is typically 0 to 15% below the measured edge of absorption, by our tests."], "values": {"r²SCAN_gap_without_the_coupling_eV": 3.38, "r²SCAN_gap_with_the_coupling_eV": 3.38, "valence_top_at": "zone-boundary point k = (1, 0, 0)", "conduction_bottom_at": "Γ", "valence_spin_splitting_meV": 0, "valence_spin_splitting_coefficient_α_eV_Å": 0, "conduction_spin_splitting_meV": 0, "conduction_spin_splitting_coefficient_α_eV_Å": 0}, "structure": {"cell": {"a": 8.95, "b": 5.871, "c": 7.594, "beta": 92.57}, "sites": [["Ba", "2a", 0, 0, 0], ["Ti", "2c", 0, 0, 0.5], ["Nb", "4i", 0.3693, 0, 0.7042], ["O", "4i", 0.2128, 0, 0.5383], ["O", "4i", 0.3032, 0, 0.9228], ["O", "8j", 0.0153, 0.2337, 0.3149]], "relaxed_in": "r²SCAN", "starting_structure": "a calculated one from the Alexandria database"}, "ground_state": {"method": "r²SCAN", "program": "dft", "energy_above_hull_meV_per_atom": 122, "magnetic_order": "none"}, "notes_on_the_results": {"notes": ["Without the coupling, neither edge is a threefold level that lies clear of the other bands, so no split-off energy is given."]}, "run_times": {"this_property": ["r²SCAN+SOC single point with band energies (12 atoms, 48 k-points, with a search for the band edges over many further k-points): 10 s on 16 vCPUs (AMD EPYC)."]}}